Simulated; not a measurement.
{"formula": "ZrNi", "space_group": "Cmcm", "property": "a calculation that gave no result", "of": "relaxed structure and ground state", "method": {"name": "OFR2", "program": "VASP 6.6.1", "in_general": "The crystal is relaxed with density functional theory in VASP, a plane-wave PAW code, using OFR2, a meta-GGA functional that takes the density's Laplacian in place of the orbitals' kinetic energy, with spin. DFT starts from a learned potential's guess (PET-MAD or PET-OMat) where that lies near the starting structure, and from the starting structure too where the guess goes far. A few collinear magnetic orders are tried wherever a moment survives, and the relaxation keeps the starting symmetry unless such an order lowers it. All this is at 0 K, for perfectly ordered crystals, without zero-point energy, spin–orbit coupling, a Hubbard U or long-range dispersion forces. VASP gives the energies, forces and stresses, and our own optimiser moves the atoms and the cell, with the stress corrected for the finite cutoff. In our tests 14 of 17 magnets with up to four atoms gave a result, for 4 to 38 core-hours each, and most larger ones hadn't after three hours on 16 CPUs. Its stress missed its energy's slope by enough to move the volumes of elemental H, Mn and Fe by 4 to 5%, and its forces on Zr were noisy by up to 0.08 eV/Å. Two elements that it doesn't take here converged in it to energies that seem too low by over 0.1 eV per atom, and a compound could do the same."}, "notes": ["Its times may leave out other runs that it had begun."], "structure": {"relaxed_in": null, "starting_structure": "a measured one from the Crystallography Open Database", "before_relaxation": {"space_group": "Cmcm", "cell": {"a": 3.268, "b": 9.937, "c": 4.101}, "sites": [["Zr", "4c", 0, 0.1391, 0.25], ["Ni", "4c", 0, 0.4183, 0.25]]}}, "notes_on_the_results": {"notes": ["The electrons did not reach self-consistency."]}, "run_times": {"this_calculation": ["VASP, OFR2 single point, with its SCF unconverged, 2 runs (4 atoms, 72 k-points, spin-polarised, light settings): 22 to 34 min each on 4 vCPUs.", "VASP, check of an input that wasn't run, unfinished: 1 s on 4 vCPUs (Intel Xeon).", "Together these used 3.7 vCPU-hours."]}}